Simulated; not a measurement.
{"title": "HF breaking the Si–Si back bond of (*Si)(*SiH)SiF₂, with NH₃ as the proton's relay, on Si(110), with one H on each top Si atom (after 1 HF)", "sort": "cleavage of a back bond", "process": "chemical etching, by neutral molecules or atoms in a vacuum, with no ions, light or solvent", "equation": "(*Si)(*SiH)SiF₂ + HF(g) + NH₃(g) → (*SiH)SiF₃ + *SiH + NH₃(g)", "notation": "A star marks an atom that is bound to the rest of the solid, a dot a dangling bond, and (g) one molecule or atom in the gas.", "surface": "Si(110), with one H on each top Si atom. On the reacting Si atom, F took the place of H. The surface had already been through (*Si)(*SiH)₂SiF + HF(g) → (*Si)(*SiH)SiF₂ + *SiH₂. Each earlier step gave the lowest such product that a search found, whatever its barrier.", "molecules": ["HF, hydrogen fluoride", "NH₃, ammonia"], "series": [{"series": "A molecule breaks one of a surface atom's bonds (the etchant: HF; the surface: Si(110), with one H on each top Si atom; the site: 1; the bond: to *Si (a back bond); the atom's end groups: F₂; the atom's bonds to the solid: 2; the earlier steps: 1 × HF)", "what_changes": "the proton's relay", "here": "NH₃"}, {"series": "A molecule breaks one of a surface atom's bonds (the etchant: HF; the proton's relay: NH₃; the surface: Si(110), with one H on each top Si atom; the site: 1; the atom's end groups: F₂; the atom's bonds to the solid: 2; the earlier steps: 1 × HF; the kind of bond: one to the solid)", "what_changes": "the bond", "here": "to *Si (a back bond)"}, {"series": "A molecule breaks one of a surface atom's bonds (the etchant: HF; the proton's relay: NH₃; the atom's end groups: F₂; the atom's bonds to the solid: 2; the earlier steps: 1 × HF; the kind of bond: one to the solid)", "what_changes": "the surface and its site, and where an atom has unlike bonds the one that breaks", "here": "Si(110), with one H on each top Si atom; site 1; (*Si)(*SiH)SiF₂; bond to *Si (a back bond)"}, {"series": "A molecule breaks one of a surface atom's bonds (the etchant: HF; the proton's relay: NH₃; the surface: Si(110), with one H on each top Si atom; the site: 1; the atom's end groups at first: F; the kind of bond: one to the solid; the earlier steps' gas: HF)", "what_changes": "the number of earlier steps on that atom, and where an atom has unlike bonds the one that breaks", "here": "1, (*Si)(*SiH)SiF₂, bond to *Si (a back bond)"}], "method": {"slab": "The slab was cut from the bulk crystal, with 5 atomic layers and an H-capped back. The lowest layer and its H are held. For this record DFT relaxed all but the 24 held atoms of the slab's 86 (Si₆₀H₂₄F₂), in a periodic cell of 11.53 by 10.87 Å at 90° (1.25 nm²) that is 27.5 Å high. The cell's sides and the held atoms' places were set beforehand, with our DFT code, another plane-wave PAW code.", "dft": "Plane-wave PAW DFT in VASP 6.6.1, with a cutoff of 500 eV, a 2×2 mesh of k-points shifted from Γ by 0.5 and 0.5 of a step, Gaussian smearing of 0.01 eV and a dipole correction. Each gas is one molecule in a box, at the same cutoff. The PAW datasets are VASP's F_GW_new, H_GW, N_GW_new and Si, whose projectors are applied in real space on slabs. Structures were converged on r²SCAN+rVV10's own forces, to 0.03 eV/Å unless a doubt says otherwise, by our optimiser, in which a learned potential only chooses the next point. Each energy is then a single point from a fresh start, with its total moment held at a whole number. Where a closed shell on a slab had orbitals that polarise easily, or a narrow gap, a start with opposed moments was tried too, and a triplet if that won, if the gap was narrow or, in r²SCAN+rVV10, if one atom had filled and empty levels close together. A molecule with a small gap was tried at other total moments. Other methods began from r²SCAN+rVV10's moments, and on a slab kept an open shell's total. The lowest state is given, and that search can miss a lower one. The values in HSE06-D3(BJ), rev-vdW-DF2 and RPBE are such single points on r²SCAN+rVV10's structures, and not those methods' own minima or saddles. RPBE has no dispersion term, so can put a state that dispersion binds, as it does a large adsorbed molecule, far too high. Short launches in RPBE start each run, seed its spins, and print the charges of r²SCAN+rVV10's orbitals, which they then hold still. Their energies and forces, of which VASP can warn, aren't used. HSE06's exact exchange is on VASP's coarser grid (PRECFOCK = Fast), which by an estimate puts about 1% of such cases off by 0.02 to 0.05 eV, or over 10% of a small value.", "search": "Paths were searched with the potential PET-MAD (PET-MAD-S 1.6, learned from r²SCAN without spin), with D3(BJ) added. From 1 choice of reacting atoms it relaxed 151 poses with the bonds half made, tried to climb from 1 of them to saddles, and drove the bonds from 16 other starts, and found 12 paths, repeats included. 4 of the lowest paths were then tried in DFT. The record gives one that runs downhill from the gas if there is one, and otherwise the lowest, preferring those without side reactions. Each saddle has a negative curvature in DFT, and was followed down on both sides. A lower path, or another reaction altogether, may exist. Any barrier between the gas and the path's start wasn't searched for in DFT. Beside those counts, a second search from 21 new starts, with another learned potential, offered DFT two further paths. The path that is given came from it. The lowest product was also sought by a second search, from new starts.", "clusters": "A value “on a cluster” is the slab's in HSE06-D3(BJ), plus the named method's less HSE06-D3(BJ)'s on H20F3NSi7, which is cut from each structure around the reacting atoms, with H on its 13 cut bonds. A gas is its own cluster. Those runs are PySCF's, all-electron and scalar-relativistic (X2C), with density fitting and no counterpoise correction. The functionals are in x2c-TZVPPall with added diffuse functions, and the VV10 and rVV10 terms are evaluated on densities that were converged without them. Whatever the cluster leaves out, such as most of a molecule's binding by dispersion, stays the hybrid's. As a test of the cut, the change from r²SCAN+rVV10 to HSE06-D3(BJ) in the barrier differs by 0.05 eV between cluster and slab, or 22% of that value. In six steps of deposition, ωB97M-V's values on a cluster lay a mean 0.07 eV (6%) from its values on the whole slab in our DFT code, mostly binding more, and 0.19 eV (25%) for one adsorption.", "zero_point_terms": "They are harmonic, from the vibrations of 15 atoms at and around the reacting bonds, with all the others held. DFT's are from central differences of 0.03 Å, which soften the turning of an X–H, so that a free H₂'s or HF's reads up to about 200i cm⁻¹. "}, "known_errors": ["Where 17 saddles from the same search were set against experiments, mostly for small molecules on silicon and metals, r²SCAN+rVV10's energy from the gas was off by 0.38 eV on average (70% of their mean size), and too low in 16. Against seven measured activation energies of eliminations from silanes, halodisilanes and germanes in the gas, r²SCAN+rVV10 with zero-point terms was off by 0.18 eV on average (8%), and missed our mark on the changes between like reactions (0.28 eV off, or about 100% of their mean size). On those molecules ωB97M-V (7%) and CCSD(T) (5%) met our marks. The highest step of one atom's removal didn't predict the measured activation energies of eight whole etches of Si and SiO₂, and missed our mark. Three of those, all by halogens or their atoms, had a stage for which no path to a stable product was found, and the other five were off by 0.8 eV on average (about 80%). These checks, and any counts of repeated searches, are from calculations in our DFT code, another code. The quickest 26 of 28 steps that were searched afresh in both codes had the same sort of outcome, though in one a search found only a part of the path. Their r²SCAN+rVV10 barriers and other energies differed by a mean 0.018 eV (under 2%), and by at most 0.05 eV but for two reaction energies (0.13 and 0.28 eV), whose searches probably found different products. The other 2 weren't compared.", "In a random 44 steps with a whole barrier, a harder search from another seed moved that by a mean 0.04 eV (3%), and lowered no highest saddle by over 0.05 eV, but in two it found only a barrier 0.3 or 0.5 eV (5 or 48%) higher. Of eight with a partial or stray path, it lowered one by 1.05 eV (75% of those barriers' mean). Of 11 with no barrier, it gave a saddle in one. ", "Energies are electronic ones, extrapolated to no smearing, with no zero-point, thermal or entropy terms and no spin–orbit coupling. They hold for this slab and coverage, and the slab's size wasn't varied for this case.", "A surface that earlier steps prepared may not be in its lowest form. ", "An earlier step can leave the site far uphill, by up to 4 eV on diamond and SiC and about 1 eV on H-ended (110) faces of Si and Ge. The next step can relieve that strain, which may then be half or more of its reaction energy."], "reacting_bonds": {"mechanism_searched": "The reacting Si atom gains F, and the Si atom from which it parts gains H. The proton goes by way of NH₃, which takes it and gives up one of its own.", "site_and_mechanism": "by a relay", "bonds_to_form": ["Si49–F87", "N89–H88", "Si46–H90"], "bonds_to_break": ["F87–H88", "N89–H90", "Si49–Si46"]}, "outcome": "Three saddles were found on the path. The step's largest rise is from the path's end to the products apart.", "values": [{"quantity": "barrier", "definition": "The energy of saddle 2 less that of intermediate 1. It's the path's largest rise from a minimum to a later saddle. Each method takes its own largest such value, among the sound states that it calculated, so in HSE06-D3(BJ) and ωB97M-V on a cluster it's from intermediate 3 to saddle 3; and in RPBE it's from the path's start to saddle 2.", "eV": {"r²SCAN+rVV10": 0.25, "HSE06-D3(BJ)": 0.2, "rev-vdW-DF2": 0.2, "RPBE": 0.24, "ωB97M-V on a cluster": 0.22}, "agreement": "The slab's 3 methods with dispersion span 0.05 eV, or 20% of r²SCAN+rVV10's value.", "zero_point_term_to_add_eV": {"r²SCAN+rVV10": -0.01}}, {"quantity": "saddle's energy from the gas", "definition": "The energy of saddle 2 less that of the reactants apart. It's negative where the saddle lies below the gas's level. Each method takes its own largest such value, among the sound states that it calculated, so in HSE06-D3(BJ) and ωB97M-V on a cluster it's from the reactants apart to saddle 1.", "eV": {"r²SCAN+rVV10": -0.95, "HSE06-D3(BJ)": -0.74, "rev-vdW-DF2": -0.86, "RPBE": -0.24, "ωB97M-V on a cluster": -0.74}, "agreement": "The slab's 3 methods with dispersion agree on the sign, and span 0.21 eV, or 22% of r²SCAN+rVV10's value. RPBE, without dispersion, has the same sign as r²SCAN+rVV10.", "zero_point_term_to_add_eV": {"r²SCAN+rVV10": 0.24}}, {"quantity": "reverse barrier", "definition": "The energy of saddle 2 less that of the path's end. It's the largest such rise on the way back from the path's end. Each method takes its own largest such value, among the sound states that it calculated, so in HSE06-D3(BJ) and ωB97M-V on a cluster it's from the path's end to saddle 1.", "eV": {"r²SCAN+rVV10": 1.33, "HSE06-D3(BJ)": 1.28, "rev-vdW-DF2": 1.21, "RPBE": 1.36, "ωB97M-V on a cluster": 1.52}, "agreement": "The slab's 3 methods with dispersion span 0.12 eV, or 9% of r²SCAN+rVV10's value.", "zero_point_term_to_add_eV": {"r²SCAN+rVV10": 0.07}}, {"quantity": "largest rise", "definition": "Each method's own largest rise from one state to a later one, between the reactants and the products, among the states that it calculated. In r²SCAN+rVV10 it's from the path's end to the products apart.", "eV": {"r²SCAN+rVV10": 0.3, "HSE06-D3(BJ)": 0.27, "rev-vdW-DF2": 0.25, "RPBE": 0.28, "ωB97M-V on a cluster": 0.24}, "agreement": "The slab's 3 methods with dispersion span 0.05 eV, or 17% of r²SCAN+rVV10's value.", "zero_point_term_to_add_eV": {"r²SCAN+rVV10": -0.13}}, {"quantity": "adsorption energy", "definition": "The energy of the path's start less that of the reactants apart. It's negative where the gas binds, before it reacts. Only places near the reacting sites were searched.", "eV": {"r²SCAN+rVV10": -1.02, "HSE06-D3(BJ)": -0.9, "rev-vdW-DF2": -0.96, "RPBE": -0.48, "ωB97M-V on a cluster": -0.89}, "agreement": "The slab's 3 methods with dispersion agree on the sign, and span 0.12 eV, or 12% of r²SCAN+rVV10's value. RPBE, without dispersion, has the same sign as r²SCAN+rVV10.", "zero_point_term_to_add_eV": {"r²SCAN+rVV10": 0.16}}, {"quantity": "reaction energy", "definition": "The energy of the products apart less that of the reactants apart. It's negative where the step releases energy. The surface after was relaxed from this path's end, and may not be in its lowest form.", "eV": {"r²SCAN+rVV10": -1.99, "HSE06-D3(BJ)": -1.75, "rev-vdW-DF2": -1.81, "RPBE": -1.86, "ωB97M-V on a cluster": -2.02}, "agreement": "The slab's 3 methods with dispersion agree on the sign, and span 0.24 eV, or 12% of r²SCAN+rVV10's value. RPBE, without dispersion, has the same sign as r²SCAN+rVV10.", "zero_point_term_to_add_eV": {"r²SCAN+rVV10": 0.04}}, {"quantity": "reaction energy before anything leaves", "definition": "The energy of the path's end less that of the reactants apart.", "eV": {"r²SCAN+rVV10": -2.28, "HSE06-D3(BJ)": -2.02, "rev-vdW-DF2": -2.06, "RPBE": -1.6, "ωB97M-V on a cluster": -2.26}, "agreement": "The slab's 3 methods with dispersion agree on the sign, and span 0.26 eV, or 11% of r²SCAN+rVV10's value. RPBE, without dispersion, has the same sign as r²SCAN+rVV10.", "zero_point_term_to_add_eV": {"r²SCAN+rVV10": 0.17}}, {"quantity": "desorption energy of what leaves", "definition": "The energy of the products apart less that of the path's end. It includes the surface's relaxation afterwards, and no barrier to it was searched for.", "eV": {"r²SCAN+rVV10": 0.3, "HSE06-D3(BJ)": 0.27, "rev-vdW-DF2": 0.25, "RPBE": -0.25, "ωB97M-V on a cluster": 0.24}, "agreement": "The slab's 3 methods with dispersion agree on the sign, and span 0.05 eV, or 17% of r²SCAN+rVV10's value. RPBE, without dispersion, has the opposite sign to r²SCAN+rVV10.", "zero_point_term_to_add_eV": {"r²SCAN+rVV10": -0.13}}], "rate_constants": {"about": "log₁₀ of rates in s⁻¹ over one saddle at one site, by harmonic transition-state theory. Each takes its method's energies, and r²SCAN+rVV10's quantum vibrations of the atoms that the zero-point terms cover, with those under 50 cm⁻¹ raised to that. The spread is that of the methods with dispersion. It isn't the whole error, since tunnelling, other paths, anharmonic motion and the other atoms' entropy are left out. None is given where a barrier is too low for the theory, or from a molecule that the method binds by under 3kT. They haven't been checked against measurements, and aren't rates of growth or etching.", "tables": [{"of": "From intermediate 1 over saddle 2. In HSE06-D3(BJ) and ωB97M-V on a cluster another of the path's rises is larger, so there the step can be slower than this.", "rates": [{"celsius": 25, "log10_per_second": {"r²SCAN+rVV10": 8.3, "HSE06-D3(BJ)": 10.3, "rev-vdW-DF2": 9.1, "RPBE": null, "ωB97M-V on a cluster": 10.5}, "spread_in_decades": 2.2}, {"celsius": 250, "log10_per_second": {"r²SCAN+rVV10": 10.2, "HSE06-D3(BJ)": 11.3, "rev-vdW-DF2": 10.6, "RPBE": null, "ωB97M-V on a cluster": 11.4}, "spread_in_decades": 1.2}, {"celsius": 600, "log10_per_second": {"r²SCAN+rVV10": 11.1, "HSE06-D3(BJ)": 11.8, "rev-vdW-DF2": 11.4, "RPBE": null, "ωB97M-V on a cluster": 11.9}, "spread_in_decades": 0.8}]}, {"of": "Backwards from the path's end over saddle 2. The molecule can desorb instead, so this doesn't rank gases by how readily they react. In HSE06-D3(BJ) and ωB97M-V on a cluster another of the path's rises is larger, so there the step can be slower than this.", "rates": [{"celsius": 25, "log10_per_second": {"r²SCAN+rVV10": -11.6, "HSE06-D3(BJ)": -10.0, "rev-vdW-DF2": -9.4, "RPBE": null, "ωB97M-V on a cluster": -13.2}, "spread_in_decades": 3.8}, {"celsius": 250, "log10_per_second": {"r²SCAN+rVV10": -1.3, "HSE06-D3(BJ)": -0.4, "rev-vdW-DF2": null, "RPBE": null, "ωB97M-V on a cluster": null}}]}]}, "notes": ["Where two minima follow each other on the path, the saddle between them wasn't located. They can differ in conformation or in bonding.", "A separate search over sites and conformers found no product of this equation alone that lies more than 0.05 eV below this path's."], "states": {"about": "All of these are r²SCAN+rVV10's, unless a key names another method. An atom's number is its place in the cell, and a bonded neighbour is any atom within about 1.3 times the sum of the covalent radii, which at a saddle can be a mere contact. Energies count from the surface before the step, with any arriving gas far away. An imaginary wavenumber is from DFT's curvature along a direction that the optimiser's model gave, so its size is roughly a lower limit. Stiff vibrations are the harmonic ones above 1300 cm⁻¹, of the atoms around the reacting bonds alone. A slab's gap and edges are those of the whole thin slab at its k-points, surface states and underside included, so they aren't the material's own. Those points omit Γ, so they can overstate even the slab's gap, and serve only to compare states. Where a molecule has no bound empty level, its LUMO is a state of its box. The dipole is the whole cell's, and is positive where its positive end is on top. Bader's charges are left out where their basins were doubtful, and on a slab with covalent bonds between like atoms, where their signs can mislead. Hirshfeld's are on another scale, and are usually several times smaller. ", "in_order": [{"state": "the surface before the step", "is": "a minimum", "lengths_Å": {"Si49–Si46": 2.38}, "stiff_vibrations_per_cm": [2154], "bonded_neighbours_Å": {"Si46": "Si37 2.35, Si39 2.36, Si49 2.38, Si28 2.38", "Si49": "F85 1.62, F84 1.62, Si58 2.35, Si46 2.38"}, "hirshfeld_charges_e": {"Si46": 0.0, "Si49": 0.3}, "gap_eV": {"r²SCAN+rVV10": 2.05, "HSE06-D3(BJ)": 2.49}, "band_edges_from_the_vacuum_eV": {"r²SCAN+rVV10": {"highest_filled": -5.5, "lowest_empty": -3.45}, "HSE06-D3(BJ)": {"highest_filled": -5.75, "lowest_empty": -3.26}}, "dipole_e_Å": -0.14}, {"state": "the first arriving gas", "is": "a molecule of HF", "lengths_Å": {"F87–H88": 0.92}, "stiff_vibrations_per_cm": [4055], "bonded_neighbours_Å": {"F87": "H88 0.92", "H88": "F87 0.92"}, "hirshfeld_charges_e": {"F87": -0.22, "H88": 0.22}, "homo_lumo_gap_eV": {"r²SCAN+rVV10": 9.72, "HSE06-D3(BJ)": 10.73}}, {"state": "the second arriving gas", "is": "a molecule of NH₃", "lengths_Å": {"N89–H90": 1.01}, "stiff_vibrations_per_cm": [1663, 1665, 3449, 3570, 3574], "bonded_neighbours_Å": {"N89": "H91 1.01, H90 1.01, H92 1.01", "H90": "N89 1.01"}, "hirshfeld_charges_e": {"N89": -0.3, "H90": 0.1}, "homo_lumo_gap_eV": {"r²SCAN+rVV10": 6.21, "HSE06-D3(BJ)": 6.75}}, {"state": "the path's start", "is": "a minimum", "energy_eV": -1.02, "lengths_Å": {"Si49–F87": 3.05, "N89–H88": 1.53, "Si46–H90": 5.16, "F87–H88": 1.0, "N89–H90": 1.02, "Si49–Si46": 2.39}, "stiff_vibrations_per_cm": [1641, 1658, 2198, 2575, 3449, 3561, 3587], "bonded_neighbours_Å": {"Si46": "Si37 2.35, Si39 2.36, Si28 2.38, Si49 2.39", "Si49": "F85 1.62, F84 1.63, H86 1.90, Si58 2.35, Si46 2.39", "F87": "H88 1.00", "H88": "F87 1.00", "N89": "H92 1.01, H91 1.01, H90 1.02", "H90": "N89 1.02"}, "hirshfeld_charges_e": {"Si46": 0.0, "Si49": 0.3, "F87": -0.26, "H88": 0.09, "N89": -0.18, "H90": 0.12}, "gap_eV": {"r²SCAN+rVV10": 2.06, "HSE06-D3(BJ)": 2.5}, "dipole_e_Å": 0.17}, {"state": "saddle 1", "is": "a saddle", "energy_eV": -0.96, "lengths_Å": {"Si49–F87": 2.29, "N89–H88": 1.35, "Si46–H90": 5.12, "F87–H88": 1.09, "N89–H90": 1.02, "Si49–Si46": 2.41}, "angles_deg": {"H88–F87–Si49": 99, "Si46–Si49–F87": 175, "F87–H88–N89": 172, "H90–N89–H88": 106, "N89–H90–Si46": 102, "Si49–Si46–H90": 35}, "bonded_neighbours_Å": {"Si46": "Si37 2.36, Si39 2.36, Si28 2.37, Si49 2.41", "Si49": "F84 1.63, F85 1.63, F87 2.29, Si58 2.37, Si46 2.41", "F87": "H88 1.09, Si49 2.29", "H88": "F87 1.09, N89 1.35", "N89": "H92 1.01, H90 1.02, H91 1.02, H88 1.35", "H90": "N89 1.02"}, "hirshfeld_charges_e": {"Si46": -0.01, "Si49": 0.29, "F87": -0.22, "H88": 0.1, "N89": -0.15, "H90": 0.14}, "gap_eV": {"r²SCAN+rVV10": 2.04, "HSE06-D3(BJ)": 2.47}, "dipole_e_Å": 0.59}, {"state": "intermediate 1", "is": "a minimum", "energy_eV": -1.19, "lengths_Å": {"Si49–F87": 1.75, "N89–H88": 1.05, "Si46–H90": 4.56, "F87–H88": 1.64, "N89–H90": 1.03, "Si49–Si46": 2.51}, "bonded_neighbours_Å": {"Si46": "Si28 2.37, Si39 2.37, Si37 2.37, Si49 2.51", "Si49": "F84 1.66, F85 1.68, F87 1.75, H86 1.83, Si58 2.39, Si46 2.51", "F87": "Si49 1.75", "H88": "N89 1.05", "N89": "H92 1.01, H91 1.03, H90 1.03, H88 1.05", "H90": "N89 1.03"}, "hirshfeld_charges_e": {"Si46": -0.02, "Si49": 0.28, "F87": -0.22, "H88": 0.13, "N89": -0.05, "H90": 0.15}, "gap_eV": {"r²SCAN+rVV10": 1.99, "HSE06-D3(BJ)": 2.42}, "dipole_e_Å": 0.96}, {"state": "saddle 2", "is": "a saddle", "energy_eV": -0.95, "lengths_Å": {"Si49–F87": 1.61, "N89–H88": 1.02, "Si46–H90": 4.12, "F87–H88": 4.02, "N89–H90": 1.04, "Si49–Si46": 3.37}, "angles_deg": {"H88–F87–Si49": 66, "Si46–Si49–F87": 154, "F87–H88–N89": 94, "H90–N89–H88": 109, "N89–H90–Si46": 123, "Si49–Si46–H90": 42}, "bonded_neighbours_Å": {"Si46": "Si39 2.36, Si28 2.37, Si37 2.38", "Si49": "F87 1.61, F84 1.64, F85 1.65, H86 1.90, Si58 2.35", "F87": "Si49 1.61", "H88": "N89 1.02", "N89": "H88 1.02, H92 1.02, H90 1.04, H91 1.04", "H90": "N89 1.04"}, "hirshfeld_charges_e": {"Si46": -0.1, "Si49": 0.39, "F87": -0.22, "H88": 0.19, "N89": -0.05, "H90": 0.13}, "gap_eV": {"r²SCAN+rVV10": 1.77, "HSE06-D3(BJ)": 2.18}, "dipole_e_Å": 0.87}, {"state": "intermediate 2", "is": "a minimum", "energy_eV": -1.04, "lengths_Å": {"Si49–F87": 1.59, "N89–H88": 1.02, "Si46–H90": 4.3, "F87–H88": 5.31, "N89–H90": 1.03, "Si49–Si46": 4.58}}, {"state": "intermediate 3", "is": "a minimum", "energy_eV": -1.33, "lengths_Å": {"Si49–F87": 1.58, "N89–H88": 1.03, "Si46–H90": 2.16, "F87–H88": 3.46, "N89–H90": 1.1, "Si49–Si46": 5.22}, "bonded_neighbours_Å": {"Si46": "Si39 2.35, Si28 2.35, Si37 2.36", "Si49": "F87 1.58, F84 1.58, F85 1.62, Si58 2.33", "F87": "Si49 1.58", "H88": "N89 1.03", "N89": "H91 1.02, H92 1.02, H88 1.03, H90 1.10", "H90": "N89 1.10"}, "hirshfeld_charges_e": {"Si46": -0.1, "Si49": 0.48, "F87": -0.17, "H88": 0.13, "N89": -0.07, "H90": 0.07}, "gap_eV": {"r²SCAN+rVV10": 1.86, "HSE06-D3(BJ)": 2.28}, "dipole_e_Å": 0.28}, {"state": "saddle 3", "is": "a saddle", "energy_eV": -1.24, "lengths_Å": {"Si49–F87": 1.58, "N89–H88": 1.02, "Si46–H90": 1.82, "F87–H88": 3.37, "N89–H90": 1.34, "Si49–Si46": 5.33}, "angles_deg": {"H88–F87–Si49": 59, "Si46–Si49–F87": 97, "F87–H88–N89": 126, "H90–N89–H88": 113, "N89–H90–Si46": 161, "Si49–Si46–H90": 36}, "imaginary_wavenumber_per_cm": 1015, "stiff_vibrations_per_cm": [1606, 1636, 2146, 3395, 3510, 3537], "bonded_neighbours_Å": {"Si46": "H90 1.82, Si39 2.35, Si37 2.36, Si28 2.36", "Si49": "F87 1.58, F84 1.58, F85 1.60, Si58 2.33", "F87": "Si49 1.58", "H88": "N89 1.02", "N89": "H91 1.02, H92 1.02, H88 1.02, H90 1.34", "H90": "N89 1.34, Si46 1.82"}, "hirshfeld_charges_e": {"Si46": -0.05, "Si49": 0.49, "F87": -0.17, "H88": 0.11, "N89": -0.13, "H90": 0.02}, "gap_eV": {"r²SCAN+rVV10": 2.02, "HSE06-D3(BJ)": 2.46}, "dipole_e_Å": 0.09}, {"state": "the path's end", "is": "a minimum", "energy_eV": -2.28, "lengths_Å": {"Si49–F87": 1.61, "N89–H88": 1.02, "Si46–H90": 1.49, "F87–H88": 2.49, "N89–H90": 2.88, "Si49–Si46": 5.22}, "stiff_vibrations_per_cm": [1623, 1637, 2146, 2161, 3400, 3507, 3522], "bonded_neighbours_Å": {"Si46": "H90 1.49, Si39 2.34, Si28 2.34, Si37 2.34", "Si49": "F85 1.61, F87 1.61, F84 1.63, N89 2.06, Si58 2.39", "F87": "Si49 1.61", "H88": "N89 1.02", "N89": "H88 1.02, H91 1.02, H92 1.02, Si49 2.06", "H90": "Si46 1.49"}, "hirshfeld_charges_e": {"Si46": 0.05, "Si49": 0.43, "F87": -0.2, "H88": 0.15, "N89": -0.16, "H90": -0.08}, "gap_eV": {"r²SCAN+rVV10": 2.11, "HSE06-D3(BJ)": 2.55}, "dipole_e_Å": -0.29, "other_bonds_since_the_reactants": "Si49–N89 formed"}, {"state": "the surface after the step", "is": "a minimum", "lengths_Å": {"Si49–F87": 1.59, "Si46–H90": 1.49, "Si49–Si46": 4.67}, "stiff_vibrations_per_cm": [2143, 2196], "bonded_neighbours_Å": {"Si46": "H90 1.49, Si39 2.34, Si28 2.34, Si37 2.35", "Si49": "F84 1.58, F87 1.59, F85 1.59, Si58 2.32", "F87": "Si49 1.59", "H90": "Si46 1.49"}, "hirshfeld_charges_e": {"Si46": 0.06, "Si49": 0.48, "F87": -0.17, "H90": -0.07}, "gap_eV": {"r²SCAN+rVV10": 2.12, "HSE06-D3(BJ)": 2.55}, "band_edges_from_the_vacuum_eV": {"r²SCAN+rVV10": {"highest_filled": -5.77, "lowest_empty": -3.66}, "HSE06-D3(BJ)": {"highest_filled": -6.03, "lowest_empty": -3.48}}, "dipole_e_Å": -0.31}, {"state": "the leaving gas", "is": "a molecule of NH₃", "lengths_Å": {"N89–H88": 1.01}, "stiff_vibrations_per_cm": [1663, 1666, 3449, 3569, 3574], "bonded_neighbours_Å": {"H88": "N89 1.01", "N89": "H92 1.01, H91 1.01, H88 1.01"}, "hirshfeld_charges_e": {"H88": 0.1, "N89": -0.3}, "homo_lumo_gap_eV": {"r²SCAN+rVV10": 6.21, "HSE06-D3(BJ)": 6.76}}]}, "structures": {"about": "Positions in Å of the reacting groups and the atoms that hold them, with the vacuum along +z. The minima and saddles are r²SCAN+rVV10's. The slab is periodic in its plane, so two bonded atoms may be printed a cell apart.", "the path's start": "Si28 5.77 4.06 11.10; Si37 3.87 1.35 12.98; Si39 7.72 1.31 13.02; Si46 5.80 2.69 13.05; Si49 6.21 3.72 15.16; Si58 7.77 5.48 14.97; F84 7.16 2.60 15.84; F85 5.02 3.60 16.26; H86 5.07 5.11 14.54; F87 7.36 4.63 17.83; H88 7.05 3.76 18.21; N89 6.50 2.39 18.62; H90 5.59 2.35 18.19; H91 7.07 1.68 18.18; H92 6.41 2.17 19.60", "saddle 1": "Si28 5.77 4.06 11.09; Si37 3.88 1.37 12.99; Si39 7.70 1.33 13.01; Si46 5.80 2.74 13.06; Si49 6.13 3.73 15.23; Si58 7.73 5.46 14.93; F84 7.13 2.64 15.91; F85 4.77 3.18 15.95; H86 5.04 5.30 15.08; F87 6.24 4.62 17.33; H88 6.10 3.72 17.92; N89 5.92 2.50 18.47; H90 5.06 2.13 18.09; H91 6.68 1.92 18.13; H92 5.89 2.44 19.48", "saddle 2": "Si28 5.77 4.01 11.13; Si37 3.97 1.44 12.95; Si39 7.63 1.42 12.91; Si46 5.82 2.90 13.23; Si49 6.24 4.33 16.25; Si58 7.86 5.50 15.00; F84 7.23 3.29 17.04; F85 4.96 3.30 16.33; H86 5.03 5.27 15.12; F87 5.83 5.31 17.46; H88 6.25 1.45 18.50; N89 5.83 1.10 17.64; H90 5.31 1.88 17.18; H91 6.60 0.85 16.98; H92 5.23 0.30 17.80", "saddle 3": "Si28 5.76 4.05 11.11; Si37 3.90 1.36 12.92; Si39 7.64 1.38 12.91; Si46 5.77 2.78 13.09; Si49 7.21 5.93 17.15; Si58 8.19 5.84 15.04; F84 8.20 6.73 18.09; F85 7.10 4.48 17.83; H86 5.06 5.11 15.28; F87 5.78 6.57 17.40; H88 6.13 3.27 16.80; N89 5.53 2.71 16.20; H90 5.69 3.00 14.90; H91 5.76 1.73 16.32; H92 4.56 2.85 16.44", "the path's end": "Si28 5.77 4.09 11.03; Si37 3.84 1.35 12.94; Si39 7.71 1.33 12.93; Si46 5.79 2.65 12.88; Si49 6.81 5.40 17.20; Si58 8.02 5.73 15.16; F84 6.81 7.00 17.47; F85 7.86 4.98 18.34; H86 5.04 5.03 15.16; F87 5.28 5.20 17.67; H88 6.31 2.93 17.71; N89 6.67 3.37 16.87; H90 5.83 3.50 14.11; H91 7.58 2.95 16.66; H92 6.04 3.13 16.11"}, "run_times": ["search for the lowest product with the learned potential PET-MAD and D3(BJ), 3 runs (86 to 92 atoms): 176 to 279 s each on 16 vCPUs (AMD EPYC, Intel Xeon).", "relaxations with the learned potential PET-MAD and D3(BJ) (86 atoms): 125 s on 8 vCPUs (AMD EPYC).", "search for the step's paths with the learned potential PET-MAD and D3(BJ) (92 atoms): 2,438 s on 16 vCPUs (AMD EPYC).", "starts for a second search with the learned potential PET-MAD and D3(BJ) (92 atoms): 169 s on 8 vCPUs (AMD EPYC).", "searches for saddles and their ends with a learned potential, and not DFT (92 atoms): 151 s on one shared H100.", "single points on a second search's paths with the learned potential PET-MAD and D3(BJ) (92 atoms): 173 s on 4 vCPUs (AMD EPYC).", "first guesses at the step's saddles with the learned potential PET-MAD and D3(BJ) (88 atoms): 182 s on 16 vCPUs (Intel Xeon).", "relaxations with a learned potential, and not DFT (88 atoms): 58 s on one shared H100.", "checks of the proposed structures with the learned potential PET-MAD and D3(BJ) (88 atoms): 15 s on 8 vCPUs (AMD EPYC).", "single points of a molecule or a capped cluster in HSE06-D3(BJ), ωB97M-V, r²SCAN+rVV10, in a triple-zeta basis, in PySCF, 4 runs (2 to 25 atoms): 10 to 261 s each on 8 vCPUs (AMD EPYC, Intel Xeon).", "single points of a molecule or a capped cluster in HSE06-D3(BJ), ωB97M-V, r²SCAN+rVV10, in a triple-zeta basis, in PySCF, 8 runs (27 to 31 atoms): 211 to 307 s each on 16 vCPUs (AMD EPYC, Intel Xeon)."]}